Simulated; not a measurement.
{"formula": "AgNiF3", "space_group": "Pm-3m", "property": "lattice thermal conductivity", "of": {"temperature_K": 300}, "method": {"name": "harmonic phonons by finite displacements in r²SCAN+U", "program": "Our DFT code for the forces and phonopy 4.13 for the interpolation, with our own scripts for the force constants and sums", "known_error": "In our tests of r²SCAN, 11 of 136 crystals with a measured structure had an imaginary mode, and in 7 crystals whose lowest mode was at 20i to 73i cm⁻¹, VASP's lay within 9 cm⁻¹ of it."}, "notes": ["The remaining notes are on the crystal's structure and ground state.", "In our tests on five chlorides and bromides, the gap in r²SCAN with a U was up to 1.5 eV too narrow. We have tested no fluoride, whose gap may be several eV too narrow.", "r²SCAN+U can choose the wrong magnetic order, or give one to a crystal that really has none."], "caution": "Some of these results are doubtful; see the notes after them.", "structure": {"cell": {"a": 3.948}, "sites": [["Ag", "1a", 0, 0, 0], ["Ni", "1b", 0.5, 0.5, 0.5], ["F", "3c", 0, 0.5, 0.5]], "relaxed_in": "r²SCAN+U (U = 2.4 eV on Ni)", "starting_structure": "a calculated one from the Alexandria database"}, "values": {"conductivity_W_per_m_K": null}, "ground_state": {"method": "r²SCAN+U", "program": "our DFT code", "energy_above_hull_meV_per_atom": 27, "magnetic_order": "antiferromagnetic"}, "notes_on_the_results": {"notes": ["No conductivity was calculated, since the Boltzmann equation needs every phonon to be real.", "There are imaginary modes at 2 of the 5 wavevectors that were calculated. The lowest calculated mode is 130i cm⁻¹ at R. It has 100% of its kinetic energy on F. F moves furthest. So the crystal would distort at 0 K, unless zero-point motion prevents it. Heat can make such a structure stable, which harmonic phonons can't show.", "The remaining notes are on the crystal's structure and ground state.", "The crystal lies 27 meV per atom above another structure of this formula, one from our own calculations in space group Pnma."]}, "run_times": {"this_property": ["Our DFT code, r²SCAN+U single point (10 atoms, 6×6×6 k-mesh, spin-polarised): 20 s on 4 vCPUs (Intel Xeon).", "Our DFT code, r²SCAN+U single point, 11 runs (spin-polarised): from 24 s (10 atoms, 6×6×6 k-mesh) to 69 s (20 atoms, 108 k-points) on 16 vCPUs (Intel Xeon), summing to 7.8 min.", "Our DFT code, PBEsol+U single point (10 atoms, 4×4×4 k-mesh, spin-polarised): 8 s on 4 vCPUs (Intel Xeon).", "Our DFT code, PBEsol+U relaxation, 2 runs (10 atoms, spin-polarised): 12 s (4×4×4 k-mesh, 4 steps) and 15 s (7×7×7 k-mesh, 2 steps) on 4 vCPUs (Intel Xeon).", "Our DFT code, PBEsol+U single point with band energies, 2 runs (10 atoms, 7×7×7 k-mesh, spin-polarised): 13 s (bands at 6 k-points) and 17 s (bands at 33 k-points) on 4 vCPUs (Intel Xeon).", "Our DFT code, PBEsol+U DFPT permittivity and Born charges with their ground state (10 atoms, 5×5×5 k-mesh, further k-points of its own for the field's response, spin-polarised): 45 s on 4 vCPUs (Intel Xeon).", "phonopy, phonon spectrum and thermal properties from given force constants (5 atoms): 2 s on 4 vCPUs (AMD EPYC).", "phonopy, phonon density of states from given force constants (5 atoms): 2 s on 4 vCPUs (AMD EPYC).", "Together these used 2.2 vCPU-hours."]}}